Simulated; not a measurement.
{"formula": "Pd9Cu2Zn", "space_group": "P4/mmm", "property": "optical response and colour of a metal", "method": {"name": "r²SCAN", "program": "dft", "known_error": "In our tests on 21 metals, its reflectance near 633 nm missed the measured one by 4 percentage points in the median, but by 19 to 28 in copper, TiN and AuAl₂, and in an earlier test by 38 in VN."}, "notes": ["The spectrum is that of independent particles, without local fields or spin–orbit coupling. The free electrons' damping isn't calculated, but taken as 0.1 eV. The transitions between bands are smeared by 0.1 eV, and their lifetimes, which would smooth peaks and dips, are left out.", "A reflectance is a flat surface's at normal incidence, and the colour is that of its mirror reflection in daylight. They and ε are means over polarisations. The film is free-standing and has that mean ε, and the sunlight is AM1.5G. The sphere is far smaller than the wavelength, and a value for a range is a mean over photon energy.", "The lowest plasmon is taken as the first energy at which ε₁ rises through zero with an ε₂ under 2, or under 5 if that zero is sharp."], "structure": {"cell": {"a": 3.848, "c": 11.552}, "sites": [["Pd", "1a", 0, 0, 0], ["Pd", "2e", 0, 0.5, 0.5], ["Pd", "2g", 0, 0, 0.3345], ["Pd", "4i", 0, 0.5, 0.1684], ["Cu", "2h", 0.5, 0.5, 0.3342], ["Zn", "1c", 0.5, 0.5, 0]], "relaxed_in": "r²SCAN", "starting_structure": "a calculated one from the Alexandria database"}, "values": {"unscreened_plasma_energy_of_free_electrons_eV": 5.97, "least_unscreened_plasma_energy_over_polarisations_eV": 5.77, "polarisation_of_plasmon_and_onset": "none, as they are those of the mean ε", "lowest_plasmon_eV": null, "interband_onset_eV": null, "reflectance_percent": {"450 nm": 64, "550 nm": 66, "633 nm": 69, "650 nm": 69}, "permittivity_at_633_nm": {"ε1": -13, "ε2": 18}, "interband_ε2": {"0.5 eV": 88, "0.75 eV": 45, "1 eV": 29, "1.25 eV": 26, "1.5 eV": 23, "2 eV": 17, "3 eV": 9.2, "5 eV": 5.8}, "plasmonic_quality_−ε1/ε2_at_633_nm": 0.71, "colour_CIELAB": {"L*": 85, "a*": 1, "b*": 2, "C*": 3}, "sunlight_absorbed_by_an_opaque_piece_percent": 27, "daylight_through_a_10_nm_film_percent": 25, "width_of_hyperbolic_range_eV": 0.0, "absorption_of_a_small_sphere_in_water_um2_per_um3": {"400 to 700 nm": 17, "700 to 1350 nm": 3.7}, "mean_interband_ε2_from_800_to_2500_nm": 38}, "ground_state": {"method": "r²SCAN", "program": "dft", "energy_above_hull_meV_per_atom": 19, "magnetic_order": "none"}, "notes_on_the_results": {"notes": ["The free electrons' plasma energy is 5.97 eV (6.1 across c and 5.8 along c). The mean ε₁ first rises through zero at 7.50 eV, but with an ε₂ of 2.3 that is too damped to count as a plasmon. With such a loss a zero counts only if its width is under a fifth of its energy, and this one's width is 5.70 eV. The mean ε has no plasmon up to 24 eV.", "The mean ε₂ of the transitions between bands is already over 1 at 0.3 eV, the lowest energy that is looked at, so no onset is given.", "The absorption of a small sphere of it in water has no strong, clear peak between 0.5 and 5 eV, but rises to 84 μm² per μm³ by 5 eV. The sphere's plasmon needs ε₁ near −3.5 and a small ε₂."]}, "run_times": {"this_property": ["r²SCAN single point with independent-particle optics (12 atoms, 384 k-points, 192-point k-mesh for the optics, 206 bands, k·p interpolation between the k-points): 2.9 min on 4 vCPUs (AMD EPYC)."]}}